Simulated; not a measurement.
{"formula": "Lu2SiO5", "space_group": "P2_1/c", "property": "point defect", "of": {"defect": "Cl on O's site", "site": ["O", "4e", 0.2884, 0.0599, 0.3023]}, "method": {"name": "r²SCAN supercell at one k-point, searched from several starting structures in PBEsol, relaxed in VASP, given its energies by single points in our DFT code, corrected for its size, and set against HSE06's band edges", "program": "VASP 6.6.1 for the supercells' structures, with our DFT code for their energies, our DFT code for the band edges and the permittivity, and pydefect 0.10.1 for the correction", "known_error": "Twenty donors' levels were 0.15 eV from measured ones on average, but the seven deeper than 0.1 eV were 0.4 off and the worst 1.4; formation energies were 0.5 eV off for Schottky and Frenkel pairs, nearly all in halides, and a like calculation of neutral oxygen vacancies was 0.8 eV off. All those tests but the oxygen vacancies' had VASP's energies for the supercells, and not our DFT code's. The cells weren't relaxed again in our DFT code, which would usually change the energies only slightly. A capture's relaxation and emission peak are more sensitive to that."}, "notes": ["The remaining notes are on the crystal's structure and ground state.", "A real form can lie above another if it is made at high pressure or temperature. DFT can also misrank two forms, as r²SCAN puts rutile above anatase, and hcp Co above bcc.", "The gap in r²SCAN is typically 20 to 30% too narrow, by our tests."], "caution": "Some of these results are doubtful; see the notes after them.", "structure": {"cell": {"a": 9.044, "b": 6.636, "c": 6.609, "beta": 101.55}, "sites": [["Lu", "4e", 0.0328, 0.1187, 0.2296], ["Lu", "4e", 0.3557, 0.141, 0.0082], ["Si", "4e", 0.2978, 0.5966, 0.0002], ["O", "4e", 0.1081, 0.1216, 0.925], ["O", "4e", 0.1152, 0.6455, 0.9769], ["O", "4e", 0.2884, 0.0599, 0.3023], ["O", "4e", 0.3565, 0.0632, 0.6842], ["O", "4e", 0.3993, 0.704, 0.5031]], "relaxed_in": "r²SCAN", "starting_structure": "a measured one from the Crystallography Open Database"}, "values": {"host_band_gap_eV": 6.35, "stable_charges": [1, -1], "transition_levels": [{"charges": "+1/-1", "above_valence_band_eV": 4.93, "below_conduction_band_eV": 1.41}], "formation_energy_with_fermi_level_at_valence_band_top_eV": {"+1": -1.23, "0": 4.16, "-1": 8.64}, "formation_energy_with_fermi_level_in_mid_gap_eV": 1.94, "growth_for_these_energies": {"favours_the_defect": "most", "chemical_potentials_from_elements_at_0_K_eV": {"Cl": -2.9, "O": -4.79}, "in_equilibrium_with": ["the phases into which the crystal would decompose, in its place", "elemental Si", "solid Lu₂O₃ from the Materials Project", "solid Lu₆Si₄O₁₇ (structure by analogy)", "solid LuOCl (structure by analogy)"]}, "capture_of_a_carrier": {"charge_before": -1, "captures": "hole", "zero_phonon_line_eV": 4.47, "relaxation_energy_eV": 1.65, "mean_phonon_energy_meV": 70, "huang_rhys_factor": 23.7, "classical_barrier_to_nonradiative_capture_eV": 1.2, "emission_peak_if_radiative_eV": 2.82, "emission_width_at_300_K_eV": 0.85}}, "ground_state": {"method": "r²SCAN", "program": "our DFT code", "energy_above_hull_meV_per_atom": 19, "magnetic_order": "none"}, "notes_on_the_results": {"notes": ["Charges from +1 to −1 were calculated, in a supercell of 128 atoms whose images lie 12.1 Å apart. There, at one mean-value k-point, away from Γ, VASP relaxed twelve defect structures with PBEsol, and then, with r²SCAN, the best at each charge that the defect held. A relaxation stops, often at its first step in the second functional, once it is predicted to gain under 4 meV more in the first or 8 meV in the second, and that gain is counted. One that runs out of steps may have up to 50 meV left. The size correction (after Kumagai and Oba) uses a static permittivity of 10.6 to 12.7 by axis. Of three sites it is on the one that is lowest at a charge of +1, by 0.02 and 0.23 eV in PBEsol. Its other charges were started only there, and on another site its levels may differ. Of the five sites that O has, only three were calculated.", "Aligned by the mean electrostatic potential, HSE06's valence-band top lies 0.83 eV below r²SCAN's, and its conduction-band bottom 0.29 eV above r²SCAN's, whose gap is 5.22 eV with the supercell's settings. Unless it is said below, a deep level stays put while those edges move, so its depth changes by that edge's shift.", "The formation energies and levels are from single points in our DFT code with r²SCAN, at the same k-point, on the structures that VASP relaxed: the perfect cell's and the defect's at charges of +1, 0 and −1. The elements' energies are our DFT code's too, as the chemical potentials are. The structures, the spins, the orbitals that decide which states count and the relaxation that follows a capture are VASP's. So are r²SCAN's own gap and band edges above, and the energy by which the perfect crystal traps a carrier, which therefore compares only roughly with the energies here.", "The level (+1/−1) takes more than one electron at once (negative U), and there the charge 0 lies 0.46 eV higher.", "At a charge of +1, it has 3 Lu at 2.52 to 2.82 Å, 1 Si at 2.58 Å and 6 O at 2.70 to 3.07 Å, where O had 1 Si at 1.66 Å, 3 Lu at 2.22 to 2.41 Å and 6 O at 2.48 to 2.96 Å, and lies 0.4 Å off the site, and one Si atom has moved 1.1 Å away from the defect's site. At a charge of −1, it has 3 Lu at 2.43 to 2.65 Å, 6 O at 2.61 to 2.92 Å and 1 Si at 2.76 Å, where O had 1 Si at 1.66 Å, 3 Lu at 2.22 to 2.41 Å and 6 O at 2.48 to 2.96 Å, and lies 0.4 Å off the site, and one Si atom has moved 1.1 Å away from the defect's site.", "These energies put the crystal 8 meV per atom above its competing phases of other formulas, which is within the functional's error, so it is taken as level with them, which narrows the chemical potentials' range or fixes them.", "At a charge of −1 the defect can capture a hole from the valence-band top, which frees 4.47 eV. The atoms then move, by 2.9 amu^½ Å in mass-weighted distance, and give 1.65 eV to phonons, so the emission peaks at 2.82 eV. Of that relaxation, 0.28 eV is the correction for the cell's size, mostly for the ions' polarisation beyond it. The motion and its forces are only those within the cell. By the forces that set off that motion, the phonons' mean energy is 70 meV, and so the Huang–Rhys factor is 24. That makes the band 0.80 eV wide at half its height in the cold, and 0.85 eV at 300 K. The two states' parabolas cross 1.2 eV up, which is the classical barrier to capture without light. Any error in HSE06's gap passes into these energies. This capture is at the level (0/−1), 4.47 eV above the valence-band top and 1.87 eV below the conduction-band bottom. That isn't among the levels above, since the state at a charge of 0 misses being stable by 0.46 eV where it comes nearest. In that state, with one unpaired electron and 36% of the atoms' spin on one Si, it has 3 Lu at 2.44 to 2.66 Å, 1 Si at 2.54 Å and 6 O at 2.61 to 2.90 Å, where O had 1 Si at 1.66 Å, 3 Lu at 2.22 to 2.41 Å and 6 O at 2.48 to 2.96 Å, and lies 0.4 Å off the site, and one Si atom has moved 0.9 Å away from the defect's site. Stiff modes rule the phonons' mean energy, so the Huang–Rhys factor is a lower bound. The hole is taken from its band's edge, though by this method it first traps itself in this crystal, by 0.69 eV, which would lower the zero-phonon line by as much. In our tests in GaN, this method's emission peaks were 0.15 to 0.9 eV too low.", "Cl₂ and O₂ are taken as no richer than at 1000 K and 1 bar, and all else is at 0 K. With the Fermi level less than 1.23 eV above the valence-band top its energy is below zero, so it would form until it had pushed the Fermi level back. The supercell's shape and volume were held, and the strain around this Cl reaches its images, so the formation energies may be too high or too low.", "Only the nearest neighbours are listed, so longer bonds may be left out. HSE06 often makes so wide a gap too narrow, by a few tenths of an eV or, in the widest, by over 2 eV, so levels may lie further from one edge or both than is given, and one just inside the true gap may be missed. The edges' error also passes into the formation energies of charged states, and of those with a shallow or localised carrier.", "The remaining notes are on the crystal's structure and ground state.", "The crystal lies 19 meV per atom above another structure of this formula, a measured one (COD 2300211) in space group C2/c."]}, "run_times": {"this_property": ["Our DFT code, r²SCAN single point (32 atoms, 24 k-points): 24 s on 4 vCPUs (AMD EPYC).", "Our DFT code, HSE06 single point with band energies (32 atoms, 18 k-points, bands at 2 k-points): 2.9 min on 16 vCPUs (AMD EPYC).", "Our DFT code, r²SCAN single point with band energies (32 atoms, 54 k-points, bands at 4 k-points): 13 s on 16 vCPUs (AMD EPYC).", "Our DFT code, r²SCAN DFPT Γ-point phonons, permittivity and Born charges with their ground state (32 atoms, 24 k-points, further k-points of its own for the field's response): 2.2 min on 16 vCPUs (AMD EPYC).", "pydefect, finite-size charge corrections, 12 runs: 2 to 3 s each on 4 vCPUs, summing to 29 s.", "Our DFT code, r²SCAN single point, 4 runs (128 atoms, 1 k-point): from 99 s to 6.5 min (spin-polarised) on 4 vCPUs (Intel Xeon), summing to 14 min.", "Its runs, timed or not, include those on the perfect crystal, and any on an element, but not those behind its hull of competing phases."]}}